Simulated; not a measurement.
{"formula": "Mg3WO6", "space_group": "R-3", "property": "point defect", "of": {"defect": "interstitial Mg"}, "method": {"name": "HSE06 supercell at one k-point, with the atoms held where r²SCAN left them after a search in PBEsol, and corrected for its size", "program": "VASP 6.6.1, with our DFT code for the band gap and the permittivities, and pydefect 0.10.1 for the correction"}, "notes": ["Charges from +2 to 0 were calculated, in a supercell of 80 atoms whose images lie 10.2 Å apart. There, at one mean-value k-point, away from Γ, VASP relaxed nine defect structures with PBEsol, and then, with r²SCAN, the best at each charge that the defect held. A relaxation stops, often at its first step in the second functional, once it is predicted to gain under 4 meV more in the first or 8 meV in the second, and that gain is counted. One that runs out of steps may have up to 50 meV left. The size correction (after Kumagai and Oba) uses a static permittivity of 15 to 22 by axis.", "Each charge's spin was chosen at a k-point that splits degenerate levels, and in PBEsol unless another came close there, so a higher one may be the true one. Only its likeliest places were calculated, so a lower one may have been missed. Only the nearest neighbours are listed, so longer bonds may be left out.", "In such a compound of W, HSE06's gap may be too wide as well as too narrow, and the levels' depths err with it.", "The remaining notes are on the crystal's structure and ground state.", "In a wide-gap oxide of Ti, V, Nb, Ta, Mo or W, the gap in r²SCAN is typically 0 to 15% below the measured edge of absorption, by our tests.", "With spin–orbit coupling a gap in r²SCAN is usually too narrow, so it needn't be nearer the real one than the gap without."], "caution": "Some of these results are doubtful; see the notes after them.", "structure": {"cell": {"a": 8.619, "c": 10.155}, "sites": [["Mg", "18f", 0.0423, 0.2698, 0.2075], ["W", "3a", 0, 0, 0], ["W", "3b", 0, 0, 0.5], ["O", "18f", 0.0211, 0.1862, 0.8859], ["O", "18f", 0.0248, 0.1979, 0.3974]], "relaxed_in": "r²SCAN", "starting_structure": "a calculated one from the Alexandria database"}, "values": {"host_band_gap_eV": 4.81, "stable_charges": [2, 1, 0], "further_charges_may_be_stable": true, "transition_levels": [{"charges": "+2/+1", "above_valence_band_eV": 3.68, "below_conduction_band_eV": 1.13}, {"charges": "+1/0", "above_valence_band_eV": 4.1, "below_conduction_band_eV": 0.71}]}, "ground_state": {"method": "r²SCAN", "program": "our DFT code", "energy_above_hull_meV_per_atom": 33, "magnetic_order": "none"}, "notes_on_the_results": {"notes": ["VASP then ran HSE06 on three of the defect's structures and on the perfect cell, with the atoms held. Those are the states that were stable in r²SCAN or might become so, and the hybrid hasn't tested any other charge. The valence-band top is the perfect cell's highest level, moved by r²SCAN's step from its k-point to the true top, and the gap of 4.8 eV is HSE06's by our DFT code. These values leave out spin–orbit coupling, which narrows the ground state's gap by 0.10 eV.", "As the Fermi level rises through the gap, the defect's charge goes from +2 to +1, then 0. (+2/+1) lies 3.68 eV above the valence-band top and 1.13 eV below the conduction-band bottom. (+1/0) lies 4.10 eV above the valence-band top and 0.71 eV below the conduction-band bottom. No negative state was found to be stable in the gap.", "Counting from the valence-band top, the study from r²SCAN's energies, in the same gap, has (+2/+1) at 3.28 eV; (+1/0) unsettled at 4.79 eV. That study's energy at a charge of +1 isn't plain r²SCAN's, whose self-interaction tends to spread a carrier. The trapped electron's energy is taken from its orbital, as calculated in the same structure without that carrier.", "At a charge of +2, it has 6 O at 1.96 to 2.09 Å. At a charge of +1, with one unpaired electron and 83% of the atoms' spin on one W, it has 6 O at 1.97 to 2.10 Å. At a charge of 0, with two unpaired electrons and 84% of the atoms' spin on two W, it has 6 O at 2.03 to 2.08 Å.", "With self-interaction taken out, the study in r²SCAN traps an electron 1.52 eV from the conduction-band bottom, at a charge of +1. Methods can differ by half an eV or more on such a carrier, even on one structure.", "No run was made at a negative charge, since the search stops where PBEsol shows no level of the defect's own for more electrons, so such a state isn't ruled out."], "on_the_method": {"known_error": "This sort of defect wasn't checked systematically, but donors' levels deeper than 0.1 eV were 0.3 eV from measured ones on average, and anion vacancies' 0.5 eV."}}, "run_times": {"this_property": ["Our DFT code, r²SCAN single point (20 atoms, 54 k-points): 12 s on 4 vCPUs (AMD EPYC).", "Our DFT code, HSE06 single point with band energies (20 atoms, 3×3×3 k-mesh, bands at 5 k-points): 60 s on 16 vCPUs (AMD EPYC).", "Our DFT code, r²SCAN single point with band energies (20 atoms, 108 k-points, bands at 4 k-points): 12 s on 4 vCPUs (AMD EPYC).", "Our DFT code, r²SCAN DFPT Γ-point phonons, permittivity and Born charges with their ground state (20 atoms, 54 k-points, further k-points of its own for the field's response): 34 s on 16 vCPUs (AMD EPYC).", "pydefect, finite-size charge corrections, 17 runs: 2 to 4 s each on 4 vCPUs (Intel Xeon), summing to 43 s.", "Its runs, timed or not, include those on the perfect crystal, and the semilocal search for the defect's structures."]}}